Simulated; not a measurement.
{"formula": "Ca3Al2O6", "space_group": "I4/mmm", "property": "point defect", "of": {"defect": "interstitial O"}, "method": {"name": "r²SCAN supercell at one k-point, searched from several starting structures in PBEsol, corrected for its size, and set against HSE06's band edges", "program": "VASP 6.6.1, with our DFT code for the band edges and the permittivity, and pydefect 0.10.1 for the correction", "known_error": "This sort of defect wasn't checked systematically, but donors' levels deeper than 0.1 eV were 0.4 eV from measured ones on average, and anion vacancies' 0.6 eV, and localised holes were up to 0.8 eV too deep; formation energies were 0.5 eV off for Schottky and Frenkel pairs, nearly all in halides, and a like calculation of neutral oxygen vacancies was 0.8 eV off."}, "notes": ["Charges from 0 to −2 were calculated, in a supercell of 99 atoms whose images lie 11.0 Å apart. There, at one mean-value k-point, away from Γ, VASP relaxed nine defect structures with PBEsol, and then, with r²SCAN, the best at each charge that the defect held. A relaxation stops, often at its first step in the second functional, once it is predicted to gain under 4 meV more in the first or 8 meV in the second, and that gain is counted. One that runs out of steps may have up to 50 meV left. The size correction (after Kumagai and Oba) uses a static permittivity of 12.1 to 17.3 by axis.", "Only its likeliest places were calculated, so a lower one may have been missed. Only the nearest neighbours are listed, so longer bonds may be left out. HSE06 often makes so wide a gap too narrow, by a few tenths of an eV or, in the widest, by over 2 eV, so levels may lie further from one edge or both than is given, and one just inside the true gap may be missed. The edges' error also passes into the formation energies of charged states, and of those with a shallow or localised carrier.", "The remaining notes are on the crystal's structure and ground state.", "The gap in r²SCAN is typically 20 to 30% too narrow, by our tests."], "caution": "Some of these results are doubtful; see the notes after them.", "values": {"host_band_gap_eV": 4.21, "stable_charges": [0, -1, -2], "further_charges_may_be_stable": true, "transition_levels": [{"charges": "0/-1", "above_valence_band_eV": null, "below_conduction_band_eV": null}, {"charges": "-1/-2", "above_valence_band_eV": 0.9, "below_conduction_band_eV": 3.31, "kind": "hole localised at the defect"}], "formation_energy_with_fermi_level_at_valence_band_top_eV": {"0": null, "-1": 1.78, "-2": 2.68}, "formation_energy_with_fermi_level_in_mid_gap_eV": -1.53, "growth_for_these_energies": {"favours_the_defect": "most", "chemical_potentials_from_elements_at_0_K_eV": {"O": -1.1}, "in_equilibrium_with": ["the phases into which the crystal would decompose, in its place", "O₂ gas at 1000 K and 1 bar"]}, "opposite_growth": {"chemical_potentials_from_elements_at_0_K_eV": {"O": -5.56}, "in_equilibrium_with": ["the phases into which the crystal would decompose, in its place", "solid CaO from the Materials Project", "solid Ca₂Al₂O₅ from the Materials Project", "solid CaAl₂ from the Materials Project"], "adds_to_formation_energy_eV": 4.46}, "unpaired_electrons": {"-1": 1, "-2": 0}, "capture_of_a_carrier": {"charge_before": -1, "captures": "electron", "zero_phonon_line_eV": 3.31, "relaxation_energy_eV": 1.19, "mean_phonon_energy_meV": 71, "huang_rhys_factor": 16.7, "classical_barrier_to_nonradiative_capture_eV": 0.94, "emission_peak_if_radiative_eV": 2.12, "emission_width_at_300_K_eV": 0.73}}, "structure": {"cell": {"a": 3.655, "c": 18.892}, "sites": [["Ca", "2a", 0, 0, 0], ["Ca", "4e", 0, 0, 0.1829], ["Al", "4e", 0, 0, 0.3975], ["O", "4e", 0, 0, 0.3031], ["O", "8g", 0, 0.5, 0.0832]], "relaxed_in": "r²SCAN", "starting_structure": "a calculated one from the Open Quantum Materials Database"}, "ground_state": {"method": "r²SCAN", "program": "our DFT code", "energy_above_hull_meV_per_atom": 42, "magnetic_order": "none"}, "notes_on_the_results": {"notes": ["Aligned by the mean electrostatic potential, HSE06's valence-band top lies 0.82 eV below r²SCAN's, and its conduction-band bottom 0.18 eV above r²SCAN's, whose gap is 3.21 eV with the supercell's settings. Unless it is said below, a deep level stays put while those edges move, so its depth changes by that edge's shift.", "The level (0/−1) isn't given: a further hole may well be held like the one before it, but this method can't show how deeply. At the level (−1/−2) the hole is localised on a single O (one with 2 Al and 4 Ca neighbours). Its energy is taken from the orbital that it empties, in the distorted cell with that orbital filled, since r²SCAN would spread it out, and moves with the valence-band top from r²SCAN to HSE06. It isn't known whether the defect can turn positive.", "At a charge of −2, it has 2 Al at 1.80 Å and 4 Ca at 2.45 Å. At a charge of −1 the defect has the localised hole. 64% of its orbital is on one O, with 14% in all on two more O nearby. The first O's 2 bonds to Al, of 1.80 Å, lengthen by 0.05 Å, and its 4 bonds to Ca, of 2.45 Å, lengthen by 0.08 Å.", "At a charge of 0 it or the atoms near it can rearrange, but the best such structure that was found misses being stable by 0.63 eV where it comes nearest: it has 1 O at 1.48 Å, and one O atom has moved 0.7 Å away from it.", "These energies put the crystal 42 meV per atom above its competing phases of other formulas, so it is taken as level with them, which narrows the chemical potentials' range or fixes them. From its element at 0 K, whatever else that would form, it costs 1.10 eV less.", "At a charge of −1 the defect can capture an electron from the conduction-band bottom, which frees 3.31 eV. The atoms then move, by 1.7 amu^½ Å in mass-weighted distance, and give 1.19 eV to phonons, so the emission peaks at 2.12 eV. Of that relaxation, 0.40 eV is the correction for the cell's size, mostly for the ions' polarisation beyond it. The motion and its forces are only those within the cell. By the forces that set off that motion, the phonons' mean energy is 71 meV, and so the Huang–Rhys factor is 17. That makes the band 0.69 eV wide at half its height in the cold, and 0.73 eV at 300 K. The two states' parabolas cross 0.94 eV up, which is the classical barrier to capture without light. Any error in HSE06's gap passes into these energies. Stiff modes rule the phonons' mean energy, so the Huang–Rhys factor is a lower bound. In our tests in GaN, this method's emission peaks were 0.15 to 0.9 eV too low.", "These further numbers aren't settled. By r²SCAN's own states, at 0, −1 and −2, without the trapped one, (0/−2) lies 0.17 eV above the valence-band top, and the metastable (0/−1) lies 1.84 eV above the valence-band top.", "Whether the perfect crystal traps a hole as deeply isn't known.", "These numbers aren't settled, and are only for information. With the Fermi level at the valence-band top, the formation energy came out at 1.72 eV or less at a charge of 0. A bound isn't a run's energy, but that of the next charge with a weakly bound carrier added.", "O₂ is taken as no richer than at 1000 K and 1 bar, and all else is at 0 K. With the Fermi level less than 2.87 eV below the conduction-band bottom its energy is below zero, so it would form until it had pushed the Fermi level back."]}, "run_times": {"this_property": ["Our DFT code, r²SCAN single point (11 atoms, 100 k-points): 6 s on 4 vCPUs (Intel Xeon Platinum 8488C).", "Our DFT code, HSE06 single point with band energies (11 atoms, 49 k-points, bands at 1 k-point): 10 s on 16 vCPUs (AMD EPYC).", "Our DFT code, r²SCAN single point with band energies (11 atoms, 144 k-points, bands at 4 k-points): 5 s on 4 vCPUs (Intel Xeon 6975P-C).", "Our DFT code, r²SCAN DFPT Γ-point phonons, permittivity and Born charges with their ground state (11 atoms, 100 k-points, further k-points of its own for the field's response): 15 s on 16 vCPUs (AMD EPYC).", "pydefect, finite-size charge corrections, 13 runs: 2 to 5 s each on 4 vCPUs, summing to 42 s.", "Its runs, timed or not, include those on the perfect crystal, and any on an element, but not those behind its hull of competing phases."]}}